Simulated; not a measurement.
{"formula": "Zr4PdAl", "space_group": "I422", "property": "Bader charges", "method": {"name": "r²SCAN, with Bader's analysis of the density", "program": "our DFT code", "known_error": "In our tests on over 100 crystals, our DFT code's and VASP's mean charges of an element differed by 0.01 e in the median, and by about 0.3 e at most, in perchlorates, where our DFT code's match a calculation with all the electrons."}, "notes": ["A Bader charge is not an oxidation state: in a salt it's usually smaller, and in an alloy it also counts how the atoms share the space.", "Our own script averages the atoms' charges, and gives any maximum of the density on a bond between two like atoms of a non-metal or metalloid to those atoms.", "Electrons between the atoms, as in an electride, count as an atom's unless the density has a maximum there."], "structure": {"cell": {"a": 6.872, "c": 5.205}, "sites": [["Zr", "8j", 0.3459, 0.8459, 0.25], ["Pd", "2a", 0, 0, 0], ["Al", "2b", 0, 0, 0.5]], "relaxed_in": "r²SCAN", "starting_structure": "a calculated one from the Alexandria database"}, "values": {"mean_charges_e": {"Zr": 0.7, "Pd": -2.14, "Al": -0.67}, "mean_basin_volumes_Å3": {"Zr": 19.7, "Pd": 25.2, "Al": 18.9}}, "ground_state": {"method": "r²SCAN", "program": "our DFT code", "energy_above_hull_meV_per_atom": 37, "magnetic_order": "none"}, "run_times": {"this_property": ["Our DFT code, r²SCAN single point with Bader charges (6 atoms, 720 k-points): 23 s on 4 vCPUs (AMD EPYC)."]}}